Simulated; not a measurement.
{"formula": "MgInGaSn", "space_group": "F-43m", "property": "plasma frequency and Fermi velocity", "method": {"name": "r²SCAN", "program": "The DFT code and BoltzTraP2 26.3.1", "known_error": "In our tests on 28 metals, its plasma frequencies missed the measured ones by 13% in the median and were mostly too high, most of all in the magnets Fe and FeSn, at 1.7 and 2.6 times the measured."}, "notes": ["BoltzTraP2 interpolated the bands from 511 irreducible k-points. The sums over the Fermi surface are at 300 K, without spin–orbit coupling. The plasma frequency is Drude's, unscreened. All electrons are taken to have one mean free path λ, which isn't calculated. Correlations that make electrons heavier are left out.", "The remaining notes are on the crystal's structure and ground state.", "r²SCAN puts grey tin, the reference for Sn, about 0.1 eV per atom too far below white tin, the metal (against the real difference in Mehl et al., arXiv:2010.07168). So a metal's formation energy can be about 0.1 eV too high for each Sn atom, as our fit to measured intermetallics also finds, with a wide scatter. That changes its energy above the hull only where elemental Sn is a competing phase."], "values": {"plasma_frequency_eV": 7.08, "rms_fermi_velocity_1e5_m_per_s": 12.2, "resistivity_times_mean_free_path_1e-16_ohm_m2": 12.6}, "structure": {"cell": {"a": 7.196}, "sites": [["Mg", "4a", 0, 0, 0], ["In", "4c", 0.25, 0.25, 0.25], ["Ga", "4b", 0.5, 0.5, 0.5], ["Sn", "4d", 0.75, 0.75, 0.75]], "relaxed_in": "r²SCAN", "starting_structure": "a calculated one from the Alexandria database"}, "ground_state": {"method": "r²SCAN", "program": "dft", "energy_above_hull_meV_per_atom": 181, "magnetic_order": "none"}, "notes_on_the_results": {"notes": ["On their own k-mesh, these sums have 0.30 states per eV and atom at the Fermi level."]}, "run_times": {"this_property": ["r²SCAN single point with band energies, 7 runs (4 atoms, 8×8×8 k-mesh): from 7 s (bands at 35 k-points) to 15 s (bands at 511 k-points) on 4 vCPUs (AMD EPYC), summing to 83 s.", "BoltzTraP2, band interpolation and Boltzmann transport, 4 runs (4 atoms, 4 bands): from 7 s (35 irreducible k-points) to 14 s (511 irreducible k-points) on 4 vCPUs (AMD EPYC), summing to 40 s.", "Together these used 8.2 vCPU-minutes."]}}